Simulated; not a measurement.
{"formula": "Ba2YNpO6", "space_group": "C2/m", "property": "magnetic ground state among collinear orders", "method": {"name": "r²SCAN", "program": "dft", "known_error": "On compounds of Ce, Yb and the actinides in our tests, it told rightly whether a magnet has a net moment or is an antiferromagnet in 29 of 41, and gave moments to 30 of 43 that have no magnetic order."}, "notes": ["The moments are spins alone, and a site's is that within a sphere whose radius is about 0.4 of its atom's shortest bond.", "A label such as O2 counts that element's sites, in the structure's order.", "The values with spin–orbit coupling rest on a further run, with no atom moved and the spins started along c. All the others leave it out.", "A partly filled 5f shell has several states in r²SCAN, and a calculation can end in one that is up to 0.1 eV per atom above the lowest, with another gap and another ranking of the magnetic orders. An order of the 5f electrons can distort a crystal far more here than it really does: in our tests it strained a cubic one by 3.5%.", "The moments on neptunium are the spins alone, without the orbital moment, which opposes the spin and is usually as large or larger. The real moments on neptunium, and their order, may be quite different, or they may vanish.", "r²SCAN puts the filled 5f levels of neptunium too high and the empty ones too low, so the real gap may be much wider than r²SCAN's, as it was by 1.5 to 2 eV in our tests of three dioxides.", "With spin–orbit coupling a gap in r²SCAN is usually too narrow, so it needn't be nearer the real one than the gap without."], "caution": "Some of these results are doubtful; see the notes after them.", "values": {"magnetic_order": "antiferromagnetic", "kind_of_order_is_decided_in_this_method": false, "net_moment_μB_per_formula_unit": 0.0, "site_moments_μB": {"Np": [1.82, -1.82], "O2": [0.03, -0.03], "O1": [0.04, -0.04]}, "with_spin_orbit": {"sizes_of_spin_moments_μB": {"Np": 1.69}}, "without_it_on_the_same_k_points": {"sizes_of_spin_moments_μB": {"Np": 1.82}}, "list_of_orders_from_another_structure_or_filling": [{"order": "the ground state's order (spins opposed in half of the Np–Np pairs at 6.12 Å and half at 6.14 Å)", "energy_meV_per_magnetic_atom": -102}, {"order": "parallel spins", "energy_meV_per_magnetic_atom": 0}, {"order": "spins opposed in all of the Np–Np pairs at 6.12 Å and half at 6.14 Å", "energy_meV_per_magnetic_atom": 0.5}, {"order": "spins opposed in none of the Np–Np pairs at 6.12 Å and all at 6.14 Å", "energy_meV_per_magnetic_atom": 1.0}]}, "structure": {"cell": {"a": 10.601, "b": 6.12, "c": 6.189, "beta": 125.44}, "sites": [["Ba", "4i", 0.2511, 0, 0.758], ["Y", "2a", 0, 0, 0], ["Np", "2d", 0, 0.5, 0.5], ["O", "4i", 0.2573, 0, 0.3263], ["O", "8j", 0.0394, 0.2565, 0.7837]], "relaxed_in": "r²SCAN", "starting_structure": "a calculated one from the Alexandria database"}, "ground_state": {"method": "r²SCAN", "program": "dft", "energy_above_hull_meV_per_atom": 0}, "notes_on_the_results": {"notes": ["By their coarse meshes of k-points, the list's energies can be several meV off.", "The crystal's relaxation began in space group I4/m with 10 atoms in the primitive cell, and didn't keep that symmetry.", "The magnetic order is undecided, since the lowest states are too close to rank with confidence. One of them has a net moment of 2.0 μB per formula unit, and the values are for another. Spins are opposed in 2/3 of the Np–Np pairs at 6.12 Å and in half at 6.14 Å. The spins form alternating (110) layers, 5.0 Å apart.", "This is the lowest state found from five collinear starts. The list's distances and energies, per Np, are from rougher runs with fewer k-points, on the structure to which parallel spins first relaxed. With the two compared states relaxed and with the full k-points, this state lies 0.3 meV per Np below parallel spins. The gap depends on the order: in r²SCAN and on the same k-points, another state, with a net moment of 2.0 μB per formula unit, has a gap that is 0.11 eV narrower. The list leaves out the state without moments, which lies at +426.", "Parallel spins gain 146 meV per Np by a distortion that changes the crystal's symmetry, to which an opposed order led, and the comparison allows for that. Much of that gain may come from another filling of the f orbitals, and not from the atoms' moves.", "The list is from before parallel spins gained 146 meV per Np, so its differences hold much of that gain, and aren't couplings of the spins."]}}